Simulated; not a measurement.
{"formula": "Y6Mg3Zn", "space_group": "P2_1/m", "property": "plasma frequency and Fermi velocity", "method": {"name": "r²SCAN", "program": "The DFT code and BoltzTraP2 26.3.1", "known_error": "In our tests on 28 metals, its plasma frequencies missed the measured ones by 13% in the median and were mostly too high, most of all in the magnets Fe and FeSn, at 1.7 and 2.6 times the measured."}, "notes": ["BoltzTraP2 interpolated the bands from 2075 irreducible k-points. The sums over the Fermi surface are at 300 K, without spin–orbit coupling. The plasma frequency is Drude's, unscreened. All electrons are taken to have one mean free path λ, which isn't calculated. Correlations that make electrons heavier are left out.", "These are the figures of the magnetic order that is given, and can change much with that order."], "caution": "The crystal's structure or ground state is in some doubt; see the notes after the results.", "values": {"plasma_frequency_eV": 1.45, "rms_fermi_velocity_1e5_m_per_s": 1.59, "resistivity_times_mean_free_path_1e-16_ohm_m2": 40.2, "lowest_plasma_frequency_eV": 1.23, "highest_plasma_frequency_eV": 1.74, "resistivity_times_mean_free_path_along_best_axis_1e-16_ohm_m2": 28.9, "resistivity_times_mean_free_path_along_worst_axis_1e-16_ohm_m2": 54.5, "spin_polarisation_of_current_percent": -11}, "structure": {"cell": {"a": 9.235, "b": 5.397, "c": 11.818, "beta": 109.2}, "sites": [["Y", "2e", 0.034, 0.25, 0.4145], ["Y", "2e", 0.2713, 0.25, 0.0051], ["Y", "2e", 0.3594, 0.25, 0.3351], ["Y", "2e", 0.4064, 0.25, 0.6381], ["Y", "2e", 0.6504, 0.25, 0.1821], ["Y", "2e", 0.8289, 0.25, 0.832], ["Mg", "2e", 0.1028, 0.25, 0.7195], ["Mg", "2e", 0.7303, 0.25, 0.5261], ["Mg", "2e", 0.9721, 0.25, 0.123], ["Zn", "2e", 0.5444, 0.25, 0.9043]], "relaxed_in": "r²SCAN", "starting_structure": "a calculated one from the Alexandria database"}, "ground_state": {"method": "r²SCAN", "program": "dft", "energy_above_hull_meV_per_atom": 54, "magnetic_order": "ferromagnetic", "kind_of_order_is_decided_in_this_method": false}, "notes_on_the_results": {"notes": ["The plasma frequency is 1.74 eV along b, 1.34 at 5° from [101] and 1.23 at 9° from [10−1], with a root mean square of 1.45.", "The resistivity times λ is 28.9 × 10⁻¹⁶ Ω m² along b, 46.2 at 9° from [101] and 54.5 at 6° from [10−1], with a harmonic mean of 40.2.", "The mean plasma frequency is 0.97 eV for the majority spin and 1.08 eV for the minority spin, which add in squares. In these sums the two spins have 0.46 and 0.44 states per eV and atom, with root-mean-square velocities of 1.49 and 1.68 × 10⁵ m/s. With one relaxation time, the current's spin polarisation is 11%, in favour of the minority spin.", "The remaining notes are on the crystal's structure and ground state.", "The magnetic order is undecided, since the lowest states are too close to rank with confidence. DFT often gives a metal weak moments that the real one lacks, so this one's may not be real."]}, "run_times": {"this_property": ["r²SCAN single point with band energies, 13 runs (20 atoms, 168 k-points, spin-polarised): from 2.1 min (bands at 109 k-points) to 5.1 min (bands at 320 k-points) on 16 vCPUs, summing to 44 min.", "BoltzTraP2, band interpolation and Boltzmann transport, 5 runs (20 atoms): from 4 s (28 bands, 44 irreducible k-points) to 24 s (29 bands, 2,075 irreducible k-points) on 4 vCPUs (Intel Xeon), summing to 44 s.", "Together these used 12 vCPU-hours."]}}